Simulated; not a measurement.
{"formula": "AgInAl4Te8", "space_group": "C2", "property": "piezoelectric response", "method": {"name": "r²SCAN+rVV10, from the Berry phases and stresses of strained cells, the Born charges and the vibrations at Γ, at 0 K, with the response to a field in r²SCAN", "program": "dft", "known_error": "In our tests of r²SCAN on three crystals like wurtzite, d₃₃ was 2 to 20% from the measured one, and a soft crystal's coefficients, or those whose electrons' and atoms' parts largely cancel, can be much further off."}, "notes": ["The coefficients are the independent ones of one domain, in Voigt's notation, with x along a and y in the plane of a and b. e is for a held strain, and d for a free crystal. Both change sign in the inverted crystal.", "The values leave out spin–orbit coupling.", "The remaining notes are on the crystal's structure and ground state.", "r²SCAN+rVV10 puts Cu's and Ag's filled d levels too high, so such a compound's gap is typically 0.6 to 1.1 eV too narrow, and can close.", "With spin–orbit coupling a gap in r²SCAN+rVV10 is usually too narrow, so it needn't be nearer the real one than the gap without."], "caution": "Some of these results are doubtful; see the notes after them.", "values": {"largest_longitudinal_e_C_per_m2": 0.12, "largest_longitudinal_d_pC_per_N": 2.4, "largest_shear_d_pC_per_N": 4.8, "size_of_hydrostatic_d_pC_per_N": 0.2, "largest_longitudinal_g_mV_m_per_N": 26.0, "largest_thickness_coupling_k2_percent": 0.2, "largest_shear_thickness_coupling_k2_percent": 0.5, "largest_clamped_film_e31f_C_per_m2": 0.13, "largest_harvesting_figure_GPa": 0.17, "e_C_per_m2": {"e14": -0.02, "e16": 0.1, "e21": 0.11, "e22": -0.03, "e23": -0.1, "e25": -0.02, "e34": -0.09, "e36": -0.02}, "d_pC_per_N": {"d14": -0.6, "d16": 3.6, "d21": 2.8, "d22": -1.3, "d23": -1.8, "d25": -1.5, "d34": -3.4, "d36": -0.8}, "elastic_constants_GPa": {"C11": 58.3, "C12": 28.0, "C13": 12.6, "C22": 48.7, "C23": 27.8, "C33": 58.1, "C44": 26.0, "C55": 13.2, "C66": 26.5, "C15": 0.6, "C25": 0.1, "C35": -0.5, "C46": 0.2}}, "structure": {"cell": {"a": 8.695, "b": 11.82, "c": 8.694, "beta": 90.23}, "sites": [["Ag", "2a", 0, 0, 0], ["In", "2b", 0, 0.5066, 0.5], ["Al", "2a", 0, 0.5156, 0], ["Al", "2b", 0, 0.9905, 0.5], ["Al", "4c", 0.2397, 0.7537, 0.2458], ["Te", "4c", 0.007, 0.3678, 0.2355], ["Te", "4c", 0.0167, 0.8642, 0.7416], ["Te", "4c", 0.2315, 0.1399, 0.4889], ["Te", "4c", 0.2447, 0.6399, 0.9903]], "relaxed_in": "r²SCAN+rVV10", "starting_structure": "a calculated one from the Materials Project"}, "ground_state": {"method": "r²SCAN+rVV10", "program": "dft", "energy_above_hull_meV_per_atom": 0, "magnetic_order": "none"}, "notes_on_the_results": {"notes": ["The longitudinal e is largest in size along (x, y, z) = (0.08, 0.61, 0.79), at −0.12 C/m². Of that, +0.50 comes from the electrons with the atoms held, and −0.62 from the atoms' shifts.", "A plate's most nearly longitudinal thickness vibration has a coupling k² of up to 0.2%, with the plate's normal along (x, y, z) = (0.09, 0.60, 0.80). Along it, the static permittivity with the cell held is 10.2, and the stiffness against stretching is 67 GPa. A shear thickness vibration's k² is up to 0.5%, with the normal along (x, y, z) = (−0.46, 0.69, 0.56). Its motion is along (x, y, z) = (0.75, −0.05, 0.66), with an e of 0.10 C/m² in size and a stiffness at zero field of 24.3 GPa. The static permittivity along that normal is 10.2.", "In a film that its substrate holds in the plane, the transverse coefficient e₃₁,f, which is the charge on its faces for a stretch in the plane, is up to 0.13 C/m² in size, with the film's normal along b. With that normal, e₃₁,f is +0.13 C/m² for a stretch along (x, y, z) = (1.00, 0.00, −0.08), against −0.08 for one across that. Of the +0.13, −0.45 comes from the electrons with the atoms held, and +0.58 from the atoms' shifts, to which the vibration at 252 cm⁻¹ (85% Al and 15% Te, by kinetic energy) gives +0.33. The harvesting figure e₃₁,f²/ε is up to 0.17 GPa, with the normal along b, where the film's relative permittivity is 10.4.", "In size, the largest longitudinal d is 2.4 pC/N, along (x, y, z) = (0.09, 0.66, 0.74). The largest voltage coefficient g of a plate with electrodes on its faces, which is d over the free crystal's permittivity, both along its normal, is 26.0 mV m/N, along (x, y, z) = (0.09, 0.65, 0.75). The largest shear coefficient of any cut is 4.8 pC/N in size, with the field along b, and the shear in the plane normal to the field. The hydrostatic coefficient, which is the polarisation that an equal pressure on all sides gives, is 0.2 pC/N in size. For a field along the polar axis, in whichever sense gives the larger result, the least of the three principal strain coefficients is −1.9 pC/N.", "The electrons' and the atoms' parts largely cancel, so e and the figures that follow from it are rough."]}, "run_times": {"this_property": ["r²SCAN+rVV10 finite-difference Γ-point phonons with their ground state (14 atoms, 63 k-points): 6.9 min on 16 vCPUs (Intel Xeon).", "r²SCAN DFPT permittivity and Born charges with their ground state (14 atoms, 63 k-points, 84-point k-mesh for the density and further k-points of its own for the field's response): 14 min on 4 vCPUs (Intel Xeon).", "r²SCAN+rVV10 single point with Berry-phase polarisation, 9 runs (14 atoms, 6×6×6 k-mesh): 76 s to 5.1 min each on 4 vCPUs, summing to 22 min.", "Together these used 4.2 vCPU-hours."]}}